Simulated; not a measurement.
{"material": "GaN with Zn on 12.5% of the cation sites and W on 4.17% of the cation sites, stress-free", "series": ["GaN with 3n Zn on cation sites and n W on cation sites, in a cell of 48 formula units, stress-free: the number n changes"], "method": "Plane-wave PAW DFT in our DFT code, with static nuclei, in a neutral periodic cell of 48 formula units, Ga40Zn6W2N48. Structures were searched with the learned potential PET-MAD, which also proposed the steps, and relaxed on r²SCAN+rVV10's forces at the k-point (¼, ¼, ¼). Values in r²SCAN, PBEsol and LDA are each relaxed again in that functional, on its own lattice, and HSE06's are single points on the r²SCAN+rVV10 structures. Energies, gaps and charges are taken on four k-points that include Γ, after a search for lower electronic states, which also tries spin in the main method, and in the others if the gap is narrow. A gap is between the last filled and the first empty level there, a defect's included. The smooth cutoff is centred at 570 eV, or 510 eV in HSE06. The cell's size and c/a are free, and it keeps its hexagonal shape. The cations are in one fixed quasi-random arrangement. Coordinations are Hoppe's effective ones, with their weighted bond lengths. The dopants' and vacancies' sites aren't searched again in the reversed state, so it can differ in energy. Uniform reversal is a climbing elastic band on which the columns of atoms along c are held in step. The atoms are otherwise free. A barrier is its top over the starting state. That top wasn't tested for a second unstable direction, so a lower way may lie beside it. The polarisation is half the charge that a reversal moves along c, by Berry phases. Those phases, and the images' and the reversed state's energies, are at (¼, ¼, ¼). The steepest slope is the field along c at which the band's own path would run downhill throughout. Nothing is relaxed in a field, so it only estimates the intrinsic coercive field. Real films switch by nuclei and moving walls, at lower fields. The free path holds no atoms, and its barrier depends on the cell's size. It was searched with PET-MAD, on which its way between the saddles rests. The other methods have only the saddle that is highest in the main one.", "known_errors": ["The checks against measurements give mean differences, for r²SCAN+rVV10 unless another method is named. Our marks were set beforehand. A value's is in brackets, and changes between compositions or stresses have to be within 50% of their size, with 80% going the right way.", "The polarisation, against the remanent one of AlScN, AlBN, AlYN, AlGdN, GaScN and ZnMgO films: 7% off on 15 values (mark 10%); the changes are 37% off; 6 of 6 go the right way. This met our marks.", "The steepest slope of a uniform reversal's energy against its polarisation, in stress-free cells, against alloy films' coercive fields: 4.0 times as large on 9 values (mark 50%). This missed our marks. In clamped AlScN it's 6 times. Films switch by nuclei and moving walls.", "That slope's relative changes, against those of coercive fields: the changes are 39% off; 12 of 14 go the right way. This met our marks.", "Barriers have no measured values. Other dopants weren't checked, nor the effects of vacancies.", "VASP's r²SCAN+rVV10 differs by 1% on 6 barriers (of 228 meV per formula unit on average).", "In undoped crystals, on 24 barriers (of 409 meV per formula unit on average), the differences from the RPA are 3% for r²SCAN+rVV10, 4% for r²SCAN, 8% for PBEsol, 4% for LDA and 2% for HSE06.", "The free path is searched twice, the second time harder, and the lower sound one is kept. ", "Our DFT code warns that the Berry phases' mesh is coarse, but 2×2×4 k-points changed 7 polarisations by 0.2% at most.", "Another quasi-random arrangement of the dopants changed 12 uniform barriers by 4% on average, and 19 meV per formula unit at most."], "starting_state": {"r²SCAN+rVV10": {"a_A": 3.201, "c_A": 5.195, "c_over_a": 1.623, "mean_u": 0.378, "least_and_most_buckling_of_a_column_A": [0.55, 0.69], "volume_per_cation_site_A3": 23.05, "by_element": {"Ga": {"coordination": 3.9, "bond_A": 1.941, "bader_charge_e": 1.66}, "Zn": {"coordination": 3.9, "bond_A": 2.018, "bader_charge_e": 1.12}, "W": {"coordination": 4.0, "bond_A": 1.874, "bader_charge_e": 2.48}, "N": {"coordination": 3.9, "bond_A": 1.948, "bader_charge_e": -1.63}}}, "gap_eV": {"r²SCAN+rVV10": 1.19, "HSE06": 2.02}}, "uniform_reversal": {"by the layered hexagonal structure": {"motion": "Each buckled layer flattens, and buckles the other way.", "barrier_meV_per_formula_unit": {"r²SCAN+rVV10": 368.7, "r²SCAN": 375.5, "PBEsol": 348.8, "LDA": 361.8, "HSE06": 370.6}, "polarisation_uC_per_cm2": {"r²SCAN+rVV10": 131.8, "r²SCAN": 131.1, "PBEsol": 131.5, "LDA": 134.3}, "steepest_slope_as_a_field_there_and_back_MV_per_cm": {"r²SCAN+rVV10": [31.0, 31.5], "r²SCAN": [30.5, 30.9], "PBEsol": [29.2, 29.5], "LDA": [30.5, 31.0]}, "reversed_state's_energy_meV_per_formula_unit": {"r²SCAN+rVV10": 4.5, "r²SCAN": 4.4, "PBEsol": 4.3, "LDA": 4.6}, "r²SCAN+rVV10": {"anions'_mean_travel_against_the_cations_A": 1.269, "effective_charge_of_an_anion_over_that_travel_e": -2.99, "images": {"charge_switched_uC_per_cm2": [0.0, 7.0, 19.4, 39.5, 66.6, 98.3, 132.6, 165.4, 196.8, 224.1, 244.3, 256.6, 263.6], "energy_meV_per_formula_unit": [0.0, 21.0, 76.3, 159.2, 256.9, 337.9, 369.2, 340.3, 262.4, 165.0, 81.1, 25.4, 4.5], "largest_force_left_eV_per_A": 0.07}}, "top": {"r²SCAN+rVV10": {"a_A": 3.316, "c_A": 4.729, "c_over_a": 1.426, "mean_u": 0.5009, "least_and_most_buckling_of_a_column_A": [-0.02, 0.01], "volume_per_cation_site_A3": 22.52, "by_element": {"Ga": {"coordination": 3.6, "bond_A": 1.942, "bader_charge_e": 1.7}, "Zn": {"coordination": 3.5, "bond_A": 2.002, "bader_charge_e": 1.14}, "W": {"coordination": 3.8, "bond_A": 1.896, "bader_charge_e": 2.51}, "N": {"coordination": 3.5, "bond_A": 1.945, "bader_charge_e": -1.66}}}, "gap_eV": {"r²SCAN+rVV10": 1.3, "HSE06": 2.17}}}}, "lowest_free_path_found": {"search": "PET-MAD relaxed 10 paths, towards 1 reversed state. The one that was kept, by its r²SCAN+rVV10 top, began as the route by the layered hexagonal structure, taken by single columns. It has 15 high summits in PET-MAD, of which r²SCAN+rVV10 refined 1.", "barrier_meV_per_formula_unit": {"r²SCAN+rVV10": 104.7, "r²SCAN": 99.1, "PBEsol": 98.3, "LDA": 105.3, "HSE06": 95.5}, "r²SCAN+rVV10": {"barrier_eV_per_cell": 5.03, "barrier_over_the_lowest_uniform_one": 0.28, "columns_at_the_top": {"under a fifth of the way": 10, "on their way": 1, "over four fifths of the way": 13}}, "top": {"r²SCAN+rVV10": {"a_A": 3.214, "c_A": 5.267, "c_over_a": 1.639, "mean_u": 0.5174, "least_and_most_buckling_of_a_column_A": [-0.7, 0.72], "volume_per_cation_site_A3": 23.56, "by_element": {"Ga": {"coordination": 3.8, "bond_A": 1.937, "bader_charge_e": 1.67}, "Zn": {"coordination": 3.8, "bond_A": 2.012, "bader_charge_e": 1.12}, "W": {"coordination": 4.0, "bond_A": 1.874, "bader_charge_e": 2.48}, "N": {"coordination": 3.8, "bond_A": 1.944, "bader_charge_e": -1.63}}}, "gap_eV": {"r²SCAN+rVV10": 1.36, "HSE06": 2.19}}}, "changes": {"from": "GaN, stress-free", "the barrier to uniform reversal by the layered hexagonal structure, in meV per formula unit": {"r²SCAN+rVV10": -121.5, "r²SCAN": -119.9, "PBEsol": -119.3, "LDA": -125.2, "HSE06": -119.1, "methods_agree_on_the_sign": "yes"}, "the barrier on the lowest free path found, in meV per formula unit": {"r²SCAN+rVV10": -21.5, "r²SCAN": -20.9, "PBEsol": -20.2, "LDA": -21.3, "HSE06": -20.9, "methods_agree_on_the_sign": "yes"}, "the polarisation that reverses by the layered hexagonal structure, in μC/cm²": {"r²SCAN+rVV10": -2.4, "r²SCAN": -2.4, "PBEsol": -2.2, "LDA": -2.3, "methods_agree_on_the_sign": "yes"}}, "r²SCAN+rVV10_structure_at_the_top_by_the_layered_hexagonal_structure": {"cell_A": [[9.948, 0.0, 0.0], [0.0, 11.486, 0.0], [0.0, 0.0, 9.458]], "fractional_positions": {"Ga": "0.0036 0.9993 0.9686; 0.1670 0.2528 0.9629; 0.0002 0.1653 0.2142; 0.1648 0.4144 0.2269; 0.0030 0.0021 0.4694; 0.1643 0.2512 0.4753; 0.9971 0.1666 0.7242; 0.1636 0.4177 0.7113; 0.0012 0.5005 0.9707; 0.1697 0.7474 0.9673; 0.0053 0.6679 0.2193; 0.1673 0.9148 0.2215; 0.9983 0.5007 0.4682; 0.1681 0.7493 0.4711; 0.0001 0.6692 0.7202; 0.1663 0.9150 0.7168; 0.3292 0.0018 0.9681; 0.4950 0.2518 0.9841; 0.3274 0.1639 0.2249; 0.4966 0.4145 0.2261; 0.4968 0.2496 0.4545; 0.3306 0.1632 0.7141; 0.3317 0.5006 0.9866; 0.4982 0.7437 0.9744; 0.4953 0.9168 0.2408; 0.5012 0.7438 0.4634; 0.4974 0.9156 0.6980; 0.8350 0.2546 0.9743; 0.6701 0.1655 0.2360; 0.6687 0.9981 0.4684; 0.8374 0.2546 0.4641; 0.6704 0.1668 0.7031; 0.8336 0.4192 0.7219; 0.6680 0.4999 0.9978; 0.8337 0.7434 0.9795; 0.8375 0.9154 0.2349; 0.6705 0.5013 0.4415; 0.8327 0.7439 0.4605; 0.6668 0.6734 0.7255; 0.8364 0.9142 0.7040", "Zn": "0.3295 0.0001 0.4696; 0.3331 0.6685 0.2238; 0.3307 0.5044 0.4454; 0.3353 0.6702 0.7148; 0.8382 0.4164 0.2184; 0.6640 0.6719 0.2162", "W": "0.5014 0.4162 0.7127; 0.6665 0.0005 0.9695", "N": "0.9996 0.0000 0.2117; 0.1648 0.2489 0.2210; 0.9977 0.1664 0.4699; 0.1624 0.4159 0.4803; 0.9972 0.0007 0.7274; 0.1649 0.2479 0.7184; 0.9995 0.1674 0.9692; 0.1674 0.4171 0.9578; 0.0054 0.5014 0.2180; 0.1643 0.7534 0.2220; 0.9990 0.6657 0.4674; 0.1615 0.9167 0.4715; 0.9995 0.5034 0.7223; 0.1611 0.7524 0.7175; 0.0010 0.6665 0.9727; 0.1659 0.9147 0.9674; 0.3341 0.0007 0.2006; 0.5006 0.2468 0.2213; 0.3332 0.1706 0.4732; 0.5081 0.4130 0.4871; 0.3358 0.9988 0.7379; 0.5023 0.2488 0.7209; 0.3331 0.1698 0.9663; 0.5029 0.4151 0.9526; 0.3333 0.4906 0.2116; 0.4997 0.7587 0.2034; 0.3357 0.6708 0.4757; 0.5069 0.9150 0.4676; 0.3413 0.4904 0.7251; 0.5054 0.7582 0.7359; 0.3324 0.6627 0.9626; 0.5085 0.9216 0.9691; 0.6677 0.0002 0.2027; 0.8326 0.2454 0.2152; 0.6672 0.1645 0.4686; 0.8306 0.4179 0.4888; 0.6683 0.0016 0.7356; 0.8309 0.2497 0.7246; 0.6634 0.1652 0.9689; 0.8307 0.4189 0.9524; 0.6599 0.4958 0.2217; 0.8380 0.7525 0.2184; 0.6672 0.6636 0.4861; 0.8332 0.9170 0.4679; 0.6579 0.5021 0.7208; 0.8352 0.7528 0.7230; 0.6686 0.6619 0.9566; 0.8274 0.9162 0.9701"}}, "run_times": ["one route's r²SCAN+rVV10 relaxations and elastic bands in our DFT code, with starts and steps from PET-MAD (96 atoms): 774 s on 8 vCPUs (AMD EPYC 9755).", "a search for paths with PET-MAD, and its r²SCAN+rVV10 saddles in our DFT code, 2 runs (96 atoms): 3,112 to 5,654 s each on 16 vCPUs (AMD EPYC 9755, Intel Xeon 6975P-C).", "r²SCAN+rVV10 single points in our DFT code, with a search for lower electronic states and Bader charges (96 atoms): 939 s on 8 vCPUs (AMD EPYC 9755).", "the phases, bands and saddle relaxed again in r²SCAN, in our DFT code, with steps from PET-MAD (96 atoms): 796 s on 8 vCPUs (AMD EPYC 9755).", "r²SCAN single points in our DFT code, with a search for lower electronic states (96 atoms): 434 s on 8 vCPUs (AMD EPYC 9755).", "the phases, bands and saddle relaxed again in PBEsol, in our DFT code, with steps from PET-MAD (96 atoms): 465 s on 8 vCPUs (AMD EPYC 9755).", "PBEsol single points in our DFT code, with a search for lower electronic states (96 atoms): 137 s on 8 vCPUs (AMD EPYC 9755).", "the phases, bands and saddle relaxed again in LDA, in our DFT code, with steps from PET-MAD (96 atoms): 695 s on 8 vCPUs (AMD EPYC 9755).", "LDA single points in our DFT code, with a search for lower electronic states (96 atoms): 135 s on 8 vCPUs (AMD EPYC 9755).", "HSE06 single points in our DFT code, with a search for lower electronic states (96 atoms): 138 s on one H100.", "r²SCAN+rVV10 single points in our DFT code, with a search for lower electronic states and Berry phases (96 atoms): 699 s on 8 vCPUs (AMD EPYC 9755).", "r²SCAN single points in our DFT code, with a search for lower electronic states and Berry phases (96 atoms): 789 s on 8 vCPUs (AMD EPYC 9755).", "PBEsol single points in our DFT code, with a search for lower electronic states and Berry phases (96 atoms): 176 s on 8 vCPUs (AMD EPYC 9755).", "LDA single points in our DFT code, with a search for lower electronic states and Berry phases (96 atoms): 201 s on 8 vCPUs (AMD EPYC 9755)."]}